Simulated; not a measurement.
{"formula": "SrPdTeO6", "space_group": "P312", "property": "relaxed structure and formation energy", "method": {"name": "r²SCAN", "program": "dft", "known_error": "On oxides and halides in our tests, it missed measured formation enthalpies by 0.07 eV per atom and volumes by 1% on average. Its competing phases and elements may have used one too. Put on one zero, their energies agreed within 0.13 meV per atom in nine of ten, but about one magnetic run in fifty ended in another state."}, "notes": ["A learned potential took the relaxation's first steps, and DFT finished it. No distortion of lower symmetry was looked for, except any that an order of spins or orbitals brings, so the crystal may be unstable against one.", "The values with spin–orbit coupling rest on a further run, with no atom moved. All the others leave it out.", "The hull is built from a list of measured and predicted phases of these elements, in the same method. Most of those were relaxed by a learned potential and then loosely by DFT, which in a few left the potential's cell as it was.", "In our tests the cohesive energies of 22 transition metals missed by 0.4 eV per atom on average, and a compound carries its elements' errors in proportion.", "Our list of phases has no other structure of this formula, so none was compared.", "In our tests on compounds of Rh, Ir, Pd, Pt or Au with oxygen or a halogen, the gap in r²SCAN was typically 30 to 50% narrower than HSE06's, which may itself be too wide."], "values": {"formation_energy_eV_per_atom": -1.523, "energy_above_hull_meV_per_atom": 0, "cohesive_energy_eV_per_atom": 4.32, "band_gap_eV": 2.11, "gap_is_direct": false, "least_direct_gap_eV": 2.13, "density_g_per_cm3": 5.47, "volume_Å3_per_atom": 14.08, "magnetic_order": "none", "formation_energy_with_spin_orbit_eV_per_atom": -1.517, "band_gap_with_spin_orbit_eV": 2.06, "least_direct_gap_with_spin_orbit_eV": 2.09, "dimensions_of_bonding": 3, "is_polar": false, "nearest_neighbours_Å": {"Te–O": 1.94, "Pd–O": 2.0, "Sr–O": 2.52}, "neighbours": {"Sr": "6 O at 2.52 Å [SrO₆ octahedron, angles 83 to 98°]", "Pd": "6 O at 2.00 Å [PdO₆ octahedron, angles 79 to 95°]", "Te": "6 O at 1.94 Å [TeO₆ octahedron, angles 82 to 95°]", "O": "1 Te at 1.94 Å, 1 Pd at 2.00 Å (Te–O–Pd 99°) and 1 Sr at 2.52 Å"}, "lowest_mixture_of_other_formulas": [{"formula": "SrTeO4", "space_group": "Pbcn", "share_of_atoms": 0.667, "formation_energy_eV_per_atom": -1.962, "structure_is_from": "the Materials Project"}, {"formula": "PdO2", "space_group": "Pnnm", "share_of_atoms": 0.333, "formation_energy_eV_per_atom": -0.449, "structure_is_by_analogy": true}], "energy_above_that_mixture_meV_per_atom": -65}, "structure": {"cell": {"a": 5.193, "c": 5.425}, "sites": [["Sr", "1a", 0, 0, 0], ["Pd", "1d", "1/3", "2/3", 0.5], ["Te", "1f", "2/3", "1/3", 0.5], ["O", "6l", 0.3756, 0.0094, 0.7004]], "relaxed_in": "r²SCAN", "before_relaxation": {"source": "a calculated one, made by putting other elements into a structure from the Materials Project or the Crystallography Open Database and relaxing it with the learned potential PET-OMat", "space_group": "P312", "cell": {"a": 5.246, "c": 5.503}, "sites": [["Sr", "1a", 0, 0, 0], ["Pd", "1d", "1/3", "2/3", 0.5], ["Te", "1f", "2/3", "1/3", 0.5], ["O", "6l", 0.3751, 0.0078, 0.7005]]}}, "notes_on_the_results": {"notes": ["Through its 6 O, Sr shares corners with 6 Pd and 6 Te. Through its 6 O, Pd shares edges with 3 Te, and corners with 6 Sr. Through its 6 O, Te shares edges with 3 Pd, and corners with 6 Sr.", "The formation energy is relative to fcc Sr (ferromagnetic in r²SCAN, unlike the real metal; the moments lower that metal by about 8 meV per Sr atom), fcc Pd (ferromagnetic in r²SCAN, unlike the real metal; the moments lower that metal by about 10 meV per Pd atom), trigonal Te and O₂ molecules.", "The relaxed crystal is itself among the listed phases, one from Alexandria.", "No moments survive from a start with parallel spins.", "The band gap is indirect, from a point near k = (0.33, 0.33, 0.02) to a point near k = (0.66, −0.33, 0.18). At their nearest, the two edges' k-points lie 0.23 Å⁻¹ apart. The least direct gap lies at a point near k = (0.66, −0.33, 0.07). Here k is in the reciprocal axes of the conventional cell."]}, "run_times": {"relaxation_and_ground_state": ["r²SCAN single point, 3 runs (9 atoms): from 6 s (4×4×4 k-mesh) to 12 s (7×7×7 k-mesh) on 4 vCPUs, summing to 28 s.", "r²SCAN relaxation (9 atoms, 81 k-points, 6 steps): 13 s on 4 vCPUs (Intel Xeon).", "r²SCAN single point with band energies, 3 runs (9 atoms, 81 k-points): from 11 s (bands at 36 k-points) to 16 s (bands at 67 k-points) on 4 vCPUs, summing to 42 s.", "r²SCAN+SOC single point with band energies (9 atoms, 4×4×4 k-mesh, bands at 11 k-points): 17 s on 4 vCPUs (AMD EPYC).", "Together these used 6.7 vCPU-minutes."]}}